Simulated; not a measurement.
{"formula": "WNi6Ir", "space_group": "Fmmm", "property": "relaxed structure and formation energy", "method": {"name": "r²SCAN", "program": "dft", "known_error": "On alloys and other crystals with few anions or none in our tests, it missed measured formation enthalpies by 0.05 eV per atom and volumes by 1.5% on average. Its competing phases and elements may have used any of our builds. Put on one zero, their energies agreed within 0.13 meV per atom in nine of ten, but about one magnetic run in fifty ended in another state."}, "notes": ["A learned potential took the relaxation's first steps, and DFT finished it. No distortion of lower symmetry was looked for, except any that an order of spins or orbitals brings, so the crystal may be unstable against one.", "The values with spin–orbit coupling rest on a further run, with no atom moved. All the others leave it out.", "The hull is built from a list of measured and predicted phases of these elements, in the same method. Most of those were relaxed by a learned potential and then loosely by DFT, which in a few left the potential's cell as it was.", "In our tests the cohesive energies of 22 transition metals missed by 0.4 eV per atom on average, and a compound carries its elements' errors in proportion.", "The states at the Fermi level are averaged over about 0.1 eV.", "A label such as Ni1 counts that element's sites, in the structure's order.", "The formation energy is relative to bcc W, ferromagnetic fcc Ni and fcc Ir.", "Our list of phases has no other structure of this formula, so none was compared."], "values": {"formation_energy_eV_per_atom": -0.001, "energy_above_hull_meV_per_atom": 106, "cohesive_energy_eV_per_atom": 5.38, "band_gap_eV": 0.0, "states_at_fermi_level_per_eV_per_atom": 0.88, "unenhanced_sommerfeld_coefficient_mJ_per_K2_per_mol_of_atoms": 2.07, "density_g_per_cm3": 13.05, "volume_Å3_per_atom": 11.59, "magnetic_order": "none", "formation_energy_with_spin_orbit_eV_per_atom": -0.001, "band_gap_with_spin_orbit_eV": 0.0, "states_at_fermi_level_with_spin_orbit_per_eV_per_atom": 0.9, "dimensions_of_bonding": 3, "is_polar": false, "nearest_neighbours_Å": {"Ni–Ni": 2.46, "W–Ni": 2.5, "Ni–Ir": 2.53}, "neighbours": {"W": "10 Ni (2 at 2.50 and 8 at 2.55 Å) and 2 Ir at 2.58 Å [cuboctahedron]", "Ni1": "1 W at 2.50 Å, 10 Ni (4 at 2.52, 4 at 2.53 and 2 at 2.58 Å) and 1 Ir at 2.53 Å [cuboctahedron]", "Ni2": "8 Ni at 2.46 to 2.58 Å, 2 W at 2.55 Å and 2 Ir at 2.55 Å [cuboctahedron]", "Ir": "10 Ni (2 at 2.53 and 8 at 2.55 Å) and 2 W at 2.58 Å [cuboctahedron]"}, "lowest_mixture_of_other_formulas": [{"formula": "WNi2Ir", "space_group": "Pmn2_1", "share_of_atoms": 0.5, "formation_energy_eV_per_atom": -0.214, "structure_is_from": "our own calculations"}, {"formula": "Ni", "share_of_atoms": 0.5}], "energy_above_that_mixture_meV_per_atom": 106}, "structure": {"cell": {"a": 5.155, "b": 7.143, "c": 10.071}, "sites": [["W", "4a", 0, 0, 0], ["Ni", "8i", 0, 0, 0.2487], ["Ni", "16j", 0.25, 0.25, 0.128], ["Ir", "4b", 0, 0, 0.5]], "relaxed_in": "r²SCAN", "before_relaxation": {"source": "a calculated one from the Alexandria database", "space_group": "Fmmm", "cell": {"a": 5.218, "b": 7.227, "c": 10.172}, "sites": [["W", "4a", 0, 0, 0], ["Ni", "8i", 0, 0, 0.2483], ["Ni", "16j", 0.25, 0.25, 0.1273], ["Ir", "4b", 0, 0, 0.5]]}}, "notes_on_the_results": {"notes": ["No lower state came from starting with parallel or opposed spins."]}, "run_times": {"relaxation_and_ground_state": ["The learned potential PET-OMat, first guess at the structure, which DFT may not use (8 atoms): 7 s on 4 vCPUs (Intel Xeon).", "r²SCAN single point, 16 runs (8 atoms): from 14 s to 67 s (both of those: 384 k-points, spin-polarised, light settings) on 4 vCPUs (Intel Xeon), summing to 7.9 min.", "r²SCAN single point, 4 runs (16 atoms, 192 k-points, spin-polarised, light settings): 15 to 31 s each on 16 vCPUs (Intel Xeon), summing to 84 s.", "r²SCAN relaxation (8 atoms, 384 k-points, 6 steps): 9 s on 16 vCPUs (Intel Xeon).", "r²SCAN single point with band energies (8 atoms, 480 k-points, bands at 408 k-points): 15 s on 16 vCPUs (Intel Xeon).", "r²SCAN single point with density of states (8 atoms, 180 k-points, 1,440-point k-mesh for the density of states): 33 s on 4 vCPUs (Intel Xeon).", "r²SCAN+SOC single point with density of states (8 atoms, 180 k-points, 1,440-point k-mesh for the density of states): 14 s on 16 vCPUs (AMD EPYC).", "Together these used 67 vCPU-minutes."]}}